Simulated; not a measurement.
{"formula": "U2O2IBr", "space_group": "P4mm", "property": "a calculation that gave no result", "of": {"calculation": "the peeling of one layer"}, "method": {"name": "the peeling of one layer, for the crystal as relaxed in r²SCAN+rVV10", "program": "The DFT code for the ground state"}, "notes": ["The remaining notes are on the crystal's structure and ground state.", "A partly filled 5f shell has several states in r²SCAN, and a calculation can end in one that is up to 0.1 eV per atom above the lowest, with another gap and another ranking of the magnetic orders.", "The ground state's moments on uranium are the spins alone, without the orbital moments that spin–orbit coupling brings. The real moments on uranium, and their order, may be quite different, or they may vanish.", "r²SCAN puts the filled 5f levels of uranium too high and the empty ones too low, so the real gap may be much wider than r²SCAN's, as it was by 1.5 to 2 eV in our tests of three dioxides.", "With spin–orbit coupling a gap in r²SCAN+rVV10 is usually too narrow, so it needn't be nearer the real one than the gap without.", "r²SCAN+rVV10 can choose the wrong magnetic order, or give one to a crystal that really has none."], "caution": "The crystal's structure or ground state is in some doubt; see the notes after the results.", "structure": {"cell": {"a": 4.016, "c": 8.438}, "sites": [["U", "1a", 0, 0, 0], ["U", "1b", 0.5, 0.5, 0.2957], ["O", "2c", 0.5, 0, 0.1494], ["I", "1a", 0, 0, 0.5094], ["Br", "1b", 0.5, 0.5, 0.8262]], "relaxed_in": "r²SCAN+rVV10", "starting_structure": "a calculated one from the Open Quantum Materials Database"}, "ground_state": {"method": "r²SCAN+rVV10", "program": "dft", "energy_above_hull_meV_per_atom": 6, "magnetic_order": "antiferromagnetic"}, "notes_on_the_results": {"notes": ["One of the crystal's layers was to be taken out into vacuum, but on the k-points that this needs, the crystal's electrons seem to have settled in another state than in its relaxation.", "The remaining notes are on the crystal's structure and ground state.", "In its magnetic order, a distortion strains the crystal by up to 2.0%, which is averaged out in the structure that is given."]}, "run_times": {"this_calculation": ["r²SCAN+rVV10 single point, 2 runs (12 atoms, 160 k-points, spin-polarised): 7.2 to 10 min each on 16 vCPUs (Intel Xeon)."]}}